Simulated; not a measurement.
{"formula": "TaRu3", "space_group": "I4/mmm", "property": "phonon-limited electrical resistivity", "method": {"name": "Harmonic phonons and their coupling to the electrons by linear response in PBEsol, with spin–orbit coupling, and then the Boltzmann equation, whose result our own script scales to the converged plasma energy", "program": "dft", "known_error": "In our tests on 16 heavy metals it gave 0.6 to 1.3 times the measured resistivities, and typically 0.85 times."}, "notes": ["Its metals are perfectly ordered here, and a real alloy of them may not be. The resistivity is the ordered model's. Scattering by disorder is left out, and can far outweigh the phonons', so the disordered alloy's may be many times higher.", "The mesh of phonons stands for a supercell 11 Å wide. The electrons' smearing of 0.4 eV, with which the phonons were calculated, can hide a weak charge-density wave. For the sums over the Fermi surface, the phonons and their coupling were interpolated onto a much denser mesh.", "The resistivity that is given without an axis is the inverse of the conductivity's mean over directions, the mean free path is a mean too, and the plasma energy a root mean square.", "In our tests on 19 superconductors, which were without spin–orbit coupling, λ in PBEsol missed the value inferred from experiment by a factor of 1.4 on average.", "It's in PBEsol since we don't run r²SCAN's linear response with spin–orbit coupling."], "caution": "Some of these results are doubtful; see the notes after them.", "values": {"resistivity_300K_microohm_cm": 21, "resistivity_by_axis_300K_microohm_cm": {"a": 19, "c": 28}, "resistivity_rise_300K_percent_per_K": 0.36, "resistivity_77K_microohm_cm": 3.2, "resistivity_of_8nm_wire_along_best_of_three_axes_300K_microohm_cm": 26, "current_weighted_mean_free_path_300K_nm": 3.9, "drude_lifetime_300K_fs": 6.6, "electronic_thermal_conductivity_by_wiedemann_franz_300K_W_per_m_K": 35, "plasma_energy_eV": 5.9, "plasma_energy_by_axis_eV": {"a": 6.3, "c": 5.0}, "root_mean_square_fermi_speed_1e6_m_per_s": 0.44, "states_of_both_spins_at_fermi_level_per_eV_per_atom": 1.0, "electron_phonon_coupling_lambda": 0.67, "transport_electron_phonon_coupling": 0.67, "phonon_energy_below_which_half_of_the_transport_coupling_lies_meV": 18, "phonon_energy_below_which_half_of_the_resistivity_at_77K_lies_meV": 16}, "structure": {"cell": {"a": 3.856, "c": 15.658}, "sites": [["Ta", "4e", 0, 0, 0.1196], ["Ru", "4c", 0, 0.5, 0], ["Ru", "4d", 0, 0.5, 0.25], ["Ru", "4e", 0, 0, 0.3716]], "relaxed_in": "r²SCAN", "starting_structure": "a calculated one from the Alexandria database"}, "ground_state": {"method": "r²SCAN", "program": "dft", "energy_above_hull_meV_per_atom": 83, "magnetic_order": "none"}, "notes_on_the_results": {"notes": ["The values aren't for the structure given, but for the one to which it relaxes again in PBEsol without spin–orbit coupling, where its volume is 1.4% smaller.", "In μΩ cm, the resistivity is 1207 times the transport coupling, λ_tr, over the square of the plasma energy in eV, times 0.96 for how fully 300 K excites the phonons, and times 0.96 for the rest: the current favours the states that scatter least, and the bands change within kT of the Fermi level. The rise with temperature and the value at 77 K are by Ziman's formula, which at 77 K lay 10 to 80% above the full Boltzmann equation in our tests.", "The wire is a square one along a, the best of three directions at right angles, whose walls scatter every electron diffusely. Wires in other directions may differ: in our two tests on cubic metals, they gave up to 7% more in NiAl, and about twice as much in ReO₃.", "The mean free path isn't scaled to the converged plasma energy, and its convergence with the mesh for the Fermi surface wasn't checked. With an eighth of the points on the mesh for the Fermi surface, the resistivity comes out within 1%, and the wire's differs by under 1%. The full mesh's density of states is within 3% of the converged one. The phonons' own mesh wasn't refined. The phonons were calculated directly at none of the wavevectors that would double the primitive cell, so an instability there could be missed.", "The remaining notes are on the crystal's structure and ground state.", "Another structure of this formula, one from the Materials Project in space group Pm-3m, lies 18 meV per atom below the crystal."]}, "run_times": {"this_property": ["PBEsol single point, 2 runs (8 atoms): 5 s (72 k-points) and 15 s (800 k-points) on 4 vCPUs (Intel Xeon).", "PBEsol relaxation (8 atoms, 400 k-points, 5 steps): 18 s on 4 vCPUs (Intel Xeon).", "PBEsol+SOC DFPT electron–phonon coupling with its ground state, Boltzmann resistivity and Eliashberg equations (8 atoms, 243 k-points, 9-point q-mesh, 4,608-point fine k- and q-mesh): 2.4 h on 60 vCPUs (Intel Xeon).", "Together these used 142 vCPU-hours."]}}